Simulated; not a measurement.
{"formula": "Ca2MgGaN", "space_group": "P4/mmm", "property": "orbital make-up of the electronic states", "method": {"name": "r²SCAN, with Löwdin's projections of the states", "program": "our DFT code", "known_error": "In our tests on 61 crystals, our DFT code and VASP agreed within 0.05 eV on a centre and 1 point on a share nine times in ten, but another choice of orbitals often changes a share by 10 to 60% of itself, and typically moves a centre by 0.1 eV, or by 0.3 for an early metal's d and 0.7 for a metal's p."}, "notes": ["Our DFT code projects the states on free atoms' orbitals, made orthogonal by Löwdin's method, and our own script averages over energy, so counts and shares are approximate.", "A shell's centre is the mean energy of the middle 80% of its filled states, over all its element's atoms, and its marks are the means around their 10% and 90% points. Its count includes its share of the bonds, so a formally empty shell has one too.", "What a shell has below the lowest energy that is counted, as in the 2s bands of N, O and F, is left out, so its count can be short.", "Energies are from the Fermi level, and states are counted down to −12 eV, or −17 for Ga 4s. A shell may have gaps between its marks, so its centre is a mean and needn't be a level. Weight in a distant band can pull a mark far out, and the centre too.", "Densities of states are of both spins, and are converged to about 5%, except beside narrow peaks and in dips. Those at the Fermi level are averaged over about 0.1 eV, so beside a steep edge they take in its tail.", "The rest of the states lies in shells that aren't named, such as most elements' outer s, or in no orbital, as between the atoms. Most metals' empty p shells aren't projected on, so their neighbours' counts and shares take in part of that weight.", "The empty d shell of Ca is projected on for the shares, and not for the counts.", "The d shell of Ca is wide enough to take in part of the neighbours' states, so its weight at the Fermi level can be too high."], "caution": "The crystal's structure or ground state is in some doubt; see the notes after the results.", "values": {"filled_shells": {"Ga 4s": {"electrons_per_atom": 1.7, "centre_eV": -5.79, "lower_mark_eV": -6.6, "upper_mark_eV": -3.5}, "Ga 4p": {"electrons_per_atom": 3.1, "centre_eV": -1.02, "lower_mark_eV": -2.9, "upper_mark_eV": -0.2}, "N 2p": {"electrons_per_atom": 4.9, "centre_eV": -2.36, "lower_mark_eV": -3.6, "upper_mark_eV": -1.0}}, "states_at_the_fermi_level_per_eV_per_atom": 0.56, "mean_states_per_eV_per_atom_in_ranges_from_the_fermi_level": {"−1.5 to 0 eV": 0.52, "−0.3 to 0 eV": 0.49, "0 to 0.3 eV": 0.44, "0 to 1.5 eV": 0.26}, "shares_at_the_fermi_level_percent": {"Ga 4p": 53, "Ca 3d": 27, "N 2p": 14, "Ga 4s": 1, "the rest": 6}, "states_at_the_fermi_level_per_eV_per_atom_of_its_element": {"Ca 3d": 0.37, "Ga 4s": 0.016, "Ga 4p": 1.47, "N 2p": 0.39}}, "structure": {"cell": {"a": 4.931, "c": 4.172}, "sites": [["Ca", "2e", 0, 0.5, 0.5], ["Mg", "1a", 0, 0, 0], ["Ga", "1c", 0.5, 0.5, 0], ["N", "1b", 0, 0, 0.5]], "relaxed_in": "r²SCAN", "starting_structure": "a calculated one from the Alexandria database"}, "ground_state": {"method": "r²SCAN", "program": "our DFT code", "energy_above_hull_meV_per_atom": 101, "magnetic_order": "antiferromagnetic"}, "notes_on_the_results": {"notes": ["Within 1.5 eV of the Fermi level the density of states, per eV and atom and averaged over about 0.1 eV, is highest (0.67) at −1.00 eV. It stays above half of that from −1.38 to +0.58 eV. Within 1.5 eV of the Fermi level it is lowest (0.079) at the upper end of that range.", "The remaining notes are on the crystal's structure and ground state.", "Only some starts reach its moments, and DFT often gives such a metal moments that the real one lacks, so this one's may not be real."]}, "run_times": {"this_property": ["Our DFT code, r²SCAN single point with density of states, 8 runs (10 atoms, 1,352-point k-mesh for the density of states, spin-polarised): from 20 s (245 k-points) to 47 s (847 k-points) on 16 vCPUs (Intel Xeon), summing to 4.8 min.", "Of these, the runs added for the analysis of the shells (methods run: r²SCAN) used 35 vCPU-minutes.", "Of these, the runs added for the analysis of the Fermi level (methods run: r²SCAN) used 41 vCPU-minutes.", "A calculation may also rest on runs that weren't added for it."]}}